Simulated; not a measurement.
{"formula": "SrMo2O4(AsO4)2", "space_group": "P2_1/c", "property": "spin–orbit splittings at the band edges", "method": {"name": "r²SCAN with spin–orbit coupling", "program": "dft", "known_error": "In our tests on 11 semiconductors with no atom heavier than tellurium, r²SCAN's split-off energies were typically 5% under the measured ones (in Carrier and Wei, arXiv:cond-mat/0403409), while its gaps are usually too narrow, and its spin splittings have had only one test against measurement (Sakano et al., arXiv:1205.3005)."}, "notes": ["The bands, and so the gap, were made self-consistent with spin–orbit coupling, with no atom moved.", "The crystal has an inversion, which with time reversal keeps every level twofold, so no band's spins are split.", "Coordinates of k are in the reciprocal axes of the conventional cell.", "The remaining notes are on the crystal's structure and ground state.", "In a wide-gap oxide of Ti, V, Nb, Ta, Mo or W, the gap in r²SCAN is typically 0 to 15% below the measured edge of absorption, by our tests."], "values": {"r²SCAN_gap_without_the_coupling_eV": 3.13, "r²SCAN_gap_with_the_coupling_eV": 3.13, "valence_top_at": "near k = (0, 0.33, 0)", "conduction_bottom_at": "near k = (0.5, 0.29, 0)", "valence_spin_splitting_meV": 0, "valence_spin_splitting_coefficient_α_eV_Å": 0, "conduction_spin_splitting_meV": 0, "conduction_spin_splitting_coefficient_α_eV_Å": 0}, "structure": {"cell": {"a": 6.581, "b": 6.876, "c": 10.543, "beta": 91.63}, "sites": [["Sr", "2a", 0, 0, 0], ["Mo", "4e", 0.2517, 0.0454, 0.6647], ["As", "4e", 0.2428, 0.041, 0.3454], ["O", "4e", 0.0477, 0.6198, 0.8405], ["O", "4e", 0.2125, 0.6787, 0.0963], ["O", "4e", 0.2243, 0.185, 0.4728], ["O", "4e", 0.2432, 0.1474, 0.2016], ["O", "4e", 0.2575, 0.5102, 0.3222], ["O", "4e", 0.4615, 0.5899, 0.8603]], "relaxed_in": "r²SCAN", "starting_structure": "a calculated one from the Materials Project"}, "ground_state": {"method": "r²SCAN", "program": "dft", "energy_above_hull_meV_per_atom": 23, "magnetic_order": "none"}, "notes_on_the_results": {"notes": ["Without the coupling, neither edge is a threefold level that lies clear of the other bands, so no split-off energy is given."]}, "run_times": {"this_property": ["r²SCAN+SOC single point with band energies (34 atoms, 24 k-points, with a search for the band edges over many further k-points): 31 s on 16 vCPUs (AMD EPYC)."]}}